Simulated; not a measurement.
{"formula": "Y3VO6", "space_group": "Cmc2_1", "property": "relaxed structure and formation energy", "method": {"name": "r²SCAN+U (U = 1 eV on V)", "program": "dft", "known_error": "On oxides and halides with a U in our tests, it missed measured formation enthalpies by 0.03 eV per atom and volumes by 1% on average. Its competing phases and elements may have used one too. Put on one zero, their energies agreed within 0.13 meV per atom in nine of ten, but about one magnetic run in fifty ended in another state."}, "notes": ["A learned potential took the relaxation's first steps, and DFT finished it. No distortion of lower symmetry was looked for, except any that an order of spins or orbitals brings, so the crystal may be unstable against one.", "The hull is built from a list of measured and predicted phases of these elements, in the same method. Most of those were relaxed by a learned potential and then loosely by DFT, which in a few left the potential's cell as it was.", "The energies of the metals with a U, and of O₂, F₂ and Cl₂, each have a shift that is fitted to measured formation enthalpies.", "A label such as Y1 counts that element's sites, in the structure's order.", "The formation energy is relative to hcp Y (ferromagnetic in r²SCAN, unlike the real metal; the moments lower that metal by about 40 meV per Y atom), V's fitted energy and O₂'s fitted energy.", "Its gap is called direct or indirect in the zone of the magnetic cell, which is twice as large as the crystal's primitive cell and folds its bands.", "In our tests on oxides, the gap in r²SCAN with a U missed measured ones by 0.5 eV on average, and was about as often too wide as too narrow.", "r²SCAN+U can choose the wrong magnetic order, or give one to a crystal that really has none."], "caution": "Some of these results are doubtful; see the notes after them.", "values": {"formation_energy_eV_per_atom": -3.541, "energy_above_hull_meV_per_atom": 82, "band_gap_eV": 1.77, "gap_is_direct": false, "least_direct_gap_eV": 1.78, "density_g_per_cm3": 5.21, "volume_Å3_per_atom": 13.19, "magnetic_order": "antiferromagnetic", "kind_of_order_is_decided_in_this_method": true, "net_moment_μB_per_formula_unit": 0.0, "dimensions_of_bonding": 3, "is_polar": true, "nearest_neighbours_Å": {"V–O": 1.89, "Y–O": 2.22}, "neighbours": {"Y1": "7 O (2 at 2.26, 3 at 2.29 and 2 at 2.52 Å)", "Y2": "7 O (6 at 2.22 to 2.40 and 1 at 2.88 Å)", "V": "5 O (4 at 1.89 to 2.02 and 1 at 2.34 Å)", "O1 and O3": "1 V at 1.89 to 1.94 Å and 3 Y at 2.26 to 2.52 Å", "O2": "2 V at 2.02 and 2.34 Å and 4 Y (2 at 2.34 and 2 at 2.88 Å)", "O4": "4 Y at 2.22 to 2.29 Å"}, "shortest_distances_of_other_pairs_Å": {"Y–V": 3.28, "Y–Y": 3.54}, "lowest_mixture_of_other_formulas": [{"formula": "Y2O3", "space_group": "Ia-3", "share_of_atoms": 0.5, "formation_energy_eV_per_atom": -3.96, "structure_is_from": "the Materials Project"}, {"formula": "YVO3", "space_group": "Pnma", "share_of_atoms": 0.5, "formation_energy_eV_per_atom": -3.285}], "energy_above_that_mixture_meV_per_atom": 82}, "structure": {"cell": {"a": 8.929, "b": 10.786, "c": 5.478}, "sites": [["Y", "4a", 0, 0.1038, 0], ["Y", "8b", 0.2032, 0.3857, 0.0537], ["V", "4a", 0, 0.3463, 0.5611], ["O", "4a", 0, 0.2763, 0.2444], ["O", "4a", 0, 0.4901, 0.8802], ["O", "8b", 0.149, 0.2539, 0.7442], ["O", "8b", 0.1588, 0.0138, 0.2773]], "relaxed_in": "r²SCAN+U (U = 1 eV on V)", "before_relaxation": {"source": "a calculated one from the Alexandria database", "space_group": "Cmc2_1", "cell": {"a": 9.023, "b": 10.913, "c": 5.53}, "sites": [["Y", "4a", 0, 0.1037, 0], ["Y", "8b", 0.2046, 0.3844, 0.0529], ["V", "4a", 0, 0.3489, 0.5631], ["O", "4a", 0, 0.2775, 0.2434], ["O", "4a", 0, 0.487, 0.8764], ["O", "8b", 0.1492, 0.2527, 0.7463], ["O", "8b", 0.1588, 0.0139, 0.2766]]}}, "notes_on_the_results": {"notes": ["Through its 7 O, Y1 shares edges with 8 Y and 1 V, and corners with 2 Y and 1 V. Through its 7 O, Y2 shares a face with 1 Y, edges with 5 Y and 3 V, and corners with 5 Y and 1 V. Through its 5 O, V shares edges with 7 Y, and corners with 3 Y and 2 V (V–O–V 161°).", "Another structure of this formula, one from Alexandria in space group R-3, lies 60 meV per atom below the crystal. That structure has a formation energy of −3.600 eV per atom and 13.6 Å³ per atom, and is listed with 20 atoms in its primitive cell. On its own mesh of k-points, that structure's gap is 1.6 eV in r²SCAN+U (a full calculation may find another magnetic order, and a gap that differs by about 1 eV).", "Occupations of the d shells' natural orbitals, out of 1 for each spin, with U = 1 eV on V: V, majority 0.97, 0.96, 0.26, 0.23, 0.16 and minority 0.22, 0.20, 0.13, 0.10, 0.08.", "The electrons with a U may settle in several states, and this is the lowest that a search found in this cell."]}, "run_times": {"relaxation_and_ground_state": ["The learned potential PET-OMat, first guess at the structure, which DFT may not use (20 atoms): 12 s on 4 vCPUs (AMD EPYC).", "r²SCAN+U single point, 11 runs: from 9 s (20 atoms, 24 k-points, light settings) to 60 s (40 atoms, 12 k-points, spin-polarised, light settings) on 4 vCPUs (AMD EPYC), summing to 6.1 min.", "r²SCAN+U single point, 7 runs (spin-polarised): from 21 s (40 atoms, 16 k-points, light settings) to 93 s (40 atoms, 90 k-points) on 16 vCPUs (AMD EPYC), summing to 4.2 min.", "r²SCAN+U search for the lowest filling of the orbitals, 2 runs (spin-polarised, light settings): 39 s (40 atoms, 4 k-points) and 2.0 min (20 atoms, 3×3×3 k-mesh) on 4 vCPUs (AMD EPYC).", "r²SCAN+U relaxation (20 atoms, 48 k-points, spin-polarised, 8 steps): 33 s on 16 vCPUs (AMD EPYC).", "r²SCAN+U single point with band energies, 3 runs (40 atoms, 90 k-points, spin-polarised): from 60 s (bands at 15 k-points) to 2.2 min (bands at 59 k-points) on 16 vCPUs, summing to 4.8 min.", "Together these used 3.1 vCPU-hours."]}}